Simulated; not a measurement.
{"formula": "Tl6I5Br", "space_group": "C2/m", "property": "band gap", "method": {"name": "HSE06, without phonons or spin–orbit coupling, but for the values that name the coupling", "program": "dft", "known_error": "In our tests on ten halides of Tl or Pb, HSE06 without spin–orbit coupling missed the measured gap by 0.3 eV on average, either way."}, "notes": ["The change that spin–orbit coupling makes to the gap is from HSE06 made self-consistent with it.", "In our tests on five halides of Tl or Pb, HSE06's gap with the coupling was 0.4 to 1.0 eV narrower than the measured one.", "Coordinates of k are in the reciprocal axes of the conventional cell."], "values": {"band_gap_eV": 2.59, "gap_type": "direct", "valence_top_at": "Γ", "conduction_bottom_at": "Γ", "least_direct_gap_eV": 2.59, "band_gap_with_spin_orbit_eV": 2.24, "least_direct_gap_with_spin_orbit_eV": 2.24}, "structure": {"cell": {"a": 8.412, "b": 14.686, "c": 8.444, "beta": 109.77}, "sites": [["Tl", "4i", 0.2644, 0, 0.7504], ["Tl", "8j", 0.2394, 0.3392, 0.7405], ["I", "2a", 0, 0, 0], ["I", "4g", 0, 0.3244, 0], ["I", "4h", 0, 0.1625, 0.5], ["Br", "2d", 0, 0.5, 0.5]], "relaxed_in": "r²SCAN+rVV10", "starting_structure": "a calculated one from the Alexandria database"}, "ground_state": {"method": "r²SCAN+rVV10", "program": "dft", "energy_above_hull_meV_per_atom": 25, "band_gap_eV": 2.25, "band_gap_with_spin_orbit_eV": 1.91, "magnetic_order": "none"}, "notes_on_the_results": {"notes": ["The valence bands are as high at the zone-boundary point k = (0.5, 0.5, −0.5), to within 0.01 eV."]}, "run_times": {"this_property": ["HSE06 single point with band energies, 2 runs (12 atoms): 21 s (8 k-points, bands at 1 k-point) and 33 s (3×3×3 k-mesh, bands at 2 k-points) on 16 vCPUs (Intel Xeon).", "HSE06+SOC single point with band energies (12 atoms, 8 k-points, bands at 1 k-point): 90 s on 32 vCPUs (Intel Xeon).", "Together these used 62 vCPU-minutes."]}}